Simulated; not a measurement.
{"title": "an adsorbed RuO₂ taking O from the terrace, and leaving as RuO₃, on Ru(0001) with 1 O on the cell's terrace", "sort": "a metal adatom's uptake of a ligand, and its desorption", "process": "chemical etching, by neutral molecules or atoms in a vacuum, with no ions, light or solvent", "equation": "*RuO₂ + *O → RuO₃(g)", "notation": "A star marks an atom or group that is bound to the metal, and (g) one molecule in the gas. The adatom is written with every ligand that touches it, whether or not that also touches the terrace.", "surface": "Ru(0001), with one Ru adatom as *RuO₂, and 1 further O on the terrace in each cell (1.0 per nm²). A learned potential relaxed 240 arrangements, and DFT 3 of the lowest that have just those ligands on the adatom, a further O near it and a whole terrace. The lowest that kept those ligands and the terrace in DFT began the search for paths. But the energies count from a form that r²SCAN+rVV10 puts about 0.15 eV lower. It came from a later check, which compared the minima that DFT had already met with any new ones that a learned potential proposed and DFT relaxed, with the further O at any distance. Another may be lower still.", "series": [{"series": "A metal's adatom takes a ligand from the terrace and desorbs (the element that it takes: O; the atoms of that element that it already has: 2; its other ligands, which are O atoms: 0; the atoms of that element on the cell's terrace: 1)", "what_changes": "the metal and its face", "here": "Ru on Ru(0001)"}, {"series": "A metal's adatom takes a ligand from the terrace and desorbs (the metal and its face: Ru on Ru(0001); the atoms of that element that it already has: 2; its other ligands, which are O atoms: 0; the atoms of that element on the cell's terrace: 1)", "what_changes": "the element that it takes", "here": "O"}, {"series": "A metal's adatom takes a ligand from the terrace and desorbs (the metal and its face: Ru on Ru(0001); the element that it takes: O; its other ligands, which are O atoms: 0; the atoms of that element on the cell's terrace: 1)", "what_changes": "the atoms of that element that it already has", "here": 2}, {"series": "A metal's adatom takes a ligand from the terrace and desorbs (the metal and its face: Ru on Ru(0001); the element that it takes: O; the atoms of that element that it already has: 2; its other ligands, which are O atoms: 0)", "what_changes": "the atoms of that element on the cell's terrace", "here": 1}], "method": {"slab": "The slab was cut from the bulk crystal, with 4 atomic layers. The lowest 2 are held at the bulk's places. For this record DFT relaxed all but the 32 held atoms of the slab's 68 (Ru₆₅O₃), in a periodic cell of 10.79 by 10.79 Å at 120° (1.01 nm²) that is 22.5 Å high.", "dft": "Plane-wave PAW DFT, with a cutoff of 540 eV (around which the plane waves fade out), a 3×3 mesh of k-points shifted from Γ by 0.5 and 0.5 of a step, Gaussian smearing of 0.2 eV and a dipole correction. Each gas is one molecule in a box, at the same cutoff. Structures were converged on r²SCAN+rVV10's own forces, to 0.03 eV/Å unless a doubt says otherwise, by our optimiser, in which a learned potential only chooses the next point. Each energy is then a single point with a search for lower electronic states, magnetic ones included. The values in rev-vdW-DF2 and RPBE are such single points on r²SCAN+rVV10's structures, and not those methods' own minima or saddles. RPBE has no dispersion term, so can put a state that dispersion binds, as it does a large adsorbed molecule, far too high.", "search": "Paths were searched with the potential PET-MAD (PET-MAD-S 1.6, learned from r²SCAN without spin), with D3(BJ) added. From 2 choices of reacting atoms it relaxed 96 poses with the bonds half made, tried to climb from 2 of them to saddles, and drove the bonds from 10 other starts, and found 10 paths, repeats included. The choices were of these sorts: with O pulled along the terrace; with O pulled off the terrace. 4 of the lowest paths were then tried in DFT. The record gives the lowest, preferring those without side reactions. Each saddle has a negative curvature in DFT, and was followed down on both sides. A lower path, or another reaction altogether, may exist. Beside those counts, a second search from 23 new starts, with another learned potential, offered DFT two further paths. A further search with the first potential set a terrace's O down all around the group, and pulled it in from 7 places where it came to rest. That gave no path, or none that looked clearly better, for DFT to follow. The path leaves out a move of over 1 Å on the terrace. So a learned potential tried 264 hops, turns and uptakes, in search of a whole route, with any minima that the terrace's symmetry or an exchange of like atoms relates taken as one. DFT sized 1 route, by a few steps of relaxation at new minima, and across the proposed modes of new saddles.", "zero_point_terms": "They are harmonic, from the vibrations of 8 atoms at and around the reacting bonds, with all the others held."}, "known_errors": ["This sort of step hasn't been checked against measurements. In a related check of 14 measured bonds of H, O, Cl and I atoms to metals, r²SCAN+rVV10 overbound by a mean 12% (28% in the four with a halogen), where RPBE erred by 5%.", "In 25 such steps whose site and path were searched again, from other seeds and harder, the barrier moved by a mean 0.09 eV (16%). It fell by 0.1 to 0.2 eV in four, and rose by 0.1 to 0.5 eV in six. ", "Energies are electronic ones, extrapolated to no smearing, with no zero-point, thermal or entropy terms and no spin–orbit coupling. They hold for this slab and coverage, and the slab's size wasn't varied for this case.", "The adatom stands for one that a step edge, an ion or earlier etching has supplied, and the cost of making it isn't included. Real metals often etch through a thicker reacted layer, or as dimers and trimers, which weren't calculated."], "doubts": ["Some of these results are doubtful; see the notes after them."], "reacting_bonds": {"mechanism_searched": "The adatom binds one more O, which may also stay bound to the terrace. The path ends at the adsorbed RuO₃, if that has a minimum, and the desorption is then given only as an energy.", "bonds_to_form": ["Ru65–O68"], "bonds_free_to_break_or_stay": ["Ru60–O68", "Ru57–O68"]}, "outcome": "One saddle was found on the path. The step's largest rise is from the surface before the step to the products apart. The barrier counts from before a move of 3.1 Å to the path's start, whose own saddle wasn't located. At the path's end the new ligand is on 1 terrace atom.", "values": [{"quantity": "barrier", "definition": "The energy of the saddle less that of the surface before the step. The path itself starts 0.74 eV above the latter, and no saddle between those two was converged.", "eV": {"rev-vdW-DF2": 1.28, "RPBE": 1.22}, "zero_point_term_to_add_eV": {"r²SCAN+rVV10": -0.03}}, {"quantity": "reverse barrier", "definition": "The energy of the saddle less that of the path's end.", "eV": {"r²SCAN+rVV10": 0.04, "rev-vdW-DF2": 0.02, "RPBE": 0.03}, "agreement": "The slab's 2 methods with dispersion span 0.02 eV.", "zero_point_term_to_add_eV": {"r²SCAN+rVV10": -0.03}}, {"quantity": "largest rise", "definition": "Each method's own largest rise from one state to a later one, between the reactants and the products, among the states that it calculated. In r²SCAN+rVV10 it's from the surface before the step to the products apart.", "eV": {"r²SCAN+rVV10": 6.36, "rev-vdW-DF2": 5.63, "RPBE": 3.9}, "agreement": "The slab's 2 methods with dispersion span 0.73 eV, or 11% of r²SCAN+rVV10's value.", "zero_point_term_to_add_eV": {"r²SCAN+rVV10": -0.04}}, {"quantity": "reaction energy", "definition": "The energy of the products apart less that of the surface before the step. It's negative where the step releases energy. The surface after was relaxed from this path's end, and may not be in its lowest form.", "eV": {"r²SCAN+rVV10": 6.36, "rev-vdW-DF2": 5.63, "RPBE": 3.9}, "agreement": "The slab's 2 methods with dispersion agree on the sign, and span 0.73 eV, or 11% of r²SCAN+rVV10's value. RPBE, without dispersion, has the same sign as r²SCAN+rVV10.", "zero_point_term_to_add_eV": {"r²SCAN+rVV10": -0.04}}, {"quantity": "reaction energy before anything leaves", "definition": "The energy of the path's end less that of the surface before the step. The path's end may not be the adsorbed product's lowest form.", "eV": {"r²SCAN+rVV10": 1.33, "rev-vdW-DF2": 1.26, "RPBE": 1.19}, "agreement": "The slab's 2 methods with dispersion agree on the sign, and span 0.07 eV, or 5% of r²SCAN+rVV10's value. RPBE, without dispersion, has the same sign as r²SCAN+rVV10.", "zero_point_term_to_add_eV": {"r²SCAN+rVV10": 0.0}}, {"quantity": "desorption energy of what leaves", "definition": "The energy of the products apart less that of the path's end. It includes the surface's relaxation afterwards, and no barrier to it was searched for. The path's end may not be the adsorbed product's lowest form.", "eV": {"r²SCAN+rVV10": 5.03, "rev-vdW-DF2": 4.37, "RPBE": 2.72}, "agreement": "The slab's 2 methods with dispersion agree on the sign, and span 0.66 eV, or 13% of r²SCAN+rVV10's value. RPBE, without dispersion, has the same sign as r²SCAN+rVV10.", "zero_point_term_to_add_eV": {"r²SCAN+rVV10": -0.04}}, {"quantity": "reaction energy to the lowest adsorbed product found", "definition": "The energy of the lowest adsorbed product of a separate search, to which no path was calculated, less that of the surface before the step. In it the adatom is on 3 terrace atoms, and has O at 1.81 Å (on 1 terrace atom), O at 1.81 Å (on 1 terrace atom) and O at 1.81 Å (on 1 terrace atom).", "eV": {"r²SCAN+rVV10": 0.86, "rev-vdW-DF2": 0.79, "RPBE": 0.45}, "agreement": "The slab's 2 methods with dispersion agree on the sign, and span 0.07 eV, or 8% of r²SCAN+rVV10's value. RPBE, without dispersion, has the same sign as r²SCAN+rVV10."}, {"quantity": "desorption energy from the lowest adsorbed product found", "definition": "The energy of the products apart less that of this adsorbed product. No barrier to it was searched for.", "eV": {"r²SCAN+rVV10": 5.5, "rev-vdW-DF2": 4.84, "RPBE": 3.46}, "agreement": "The slab's 2 methods with dispersion agree on the sign, and span 0.66 eV, or 12% of r²SCAN+rVV10's value. RPBE, without dispersion, has the same sign as r²SCAN+rVV10."}], "rate_constants": {"about": "log₁₀ of rates in s⁻¹ over one saddle at one site, by harmonic transition-state theory. Each takes its method's energies, and r²SCAN+rVV10's quantum vibrations of the atoms that the zero-point terms cover, with those under 50 cm⁻¹ raised to that. The spread is that of the methods with dispersion. It isn't the whole error, since tunnelling, other paths, anharmonic motion and the other atoms' entropy are left out. None is given where a barrier is too low for the theory, or from a molecule that the method binds by under 3kT. They haven't been checked against measurements, and aren't rates of growth or etching.", "tables": [{"of": "From the surface before the step over the saddle. The products lie above this saddle, so the whole step can be far slower.", "rates": [{"celsius": 25, "log10_per_second": {"r²SCAN+rVV10": -9.7, "rev-vdW-DF2": -8.3, "RPBE": -7.3}, "spread_in_decades": 1.4}, {"celsius": 250, "log10_per_second": {"r²SCAN+rVV10": 0.1, "rev-vdW-DF2": 1.0, "RPBE": 1.5}, "spread_in_decades": 0.9}, {"celsius": 600, "log10_per_second": {"r²SCAN+rVV10": 5.4, "rev-vdW-DF2": 5.9, "RPBE": 6.2}, "spread_in_decades": 0.5}]}]}, "notes": ["In rev-vdW-DF2 the atoms' moments differ much from r²SCAN+rVV10's in the surface before the step and the saddle.", "In RPBE the atoms' moments differ much from r²SCAN+rVV10's in the surface before the step and the saddle."], "states": {"about": "All of these are r²SCAN+rVV10's, unless a key names another method. An atom's number is its place in the cell, and a bonded neighbour is any atom within about 1.3 times the sum of the covalent radii, which at a saddle can be a mere contact. Energies count from the surface before the step, with any arriving gas far away. An imaginary wavenumber is from DFT's curvature along a direction that the optimiser's model gave, so its size is a lower limit. Atoms' moments are Hirshfeld's. Where a molecule has no bound empty level, its LUMO is a state of its box. A d band's centre is taken from 10 eV below the Fermi level to 5 eV above. The dipole is the whole cell's, and is positive where its positive end is on top.", "in_order": [{"state": "the surface before the step", "is": "a minimum", "energy_eV": 0.0, "lengths_Å": {"Ru65–O68": 5.17, "Ru60–O68": 4.28, "Ru57–O68": 3.4}, "bonded_neighbours_Å": {"Ru57": "9 Ru at 2.54 to 2.74", "Ru60": "9 Ru at 2.54 to 2.75", "Ru65": "O67 1.99, O66 2.00, Ru55 2.32, Ru54 2.49, Ru50 2.50", "O68": "Ru53 1.98, Ru52 1.99, Ru56 1.99"}, "bader_charges_e": {"Ru57": -0.03, "Ru60": -0.05, "Ru65": 0.6, "O68": -0.92}, "moments_muB": {"cell": 0.73, "Ru57": -0.01, "Ru60": -0.02, "Ru65": 0.77, "O68": 0.0}, "work_function_eV": 4.96, "d_band_centres_from_the_fermi_level_eV": {"Ru57": -1.71, "Ru60": -1.74, "Ru65": -1.71}, "dipole_e_Å": 0.12}, {"state": "the path's start", "is": "a minimum", "energy_eV": 0.74, "lengths_Å": {"Ru65–O68": 3.05, "Ru60–O68": 2.03, "Ru57–O68": 3.36}, "other_bonds_since_the_reactants": "Ru55–O68 formed, and Ru52–O68 and Ru53–O68 parted"}, {"state": "the saddle", "is": "a saddle", "lengths_Å": {"Ru65–O68": 2.05, "Ru60–O68": 2.63, "Ru57–O68": 4.18}, "angles_deg": {"Ru60–O68–Ru65": 127, "Ru57–O68–Ru65": 160}, "imaginary_wavenumber_per_cm": 117, "bonded_neighbours_Å": {"Ru57": "9 Ru at 2.56 to 2.71", "Ru60": "9 Ru at 2.54 to 2.76", "Ru65": "O66 2.00, O67 2.00, O68 2.05, Ru55 2.40, Ru50 2.51, Ru54 2.52", "O68": "Ru55 1.92, Ru65 2.05"}, "bader_charges_e": {"Ru57": -0.04, "Ru60": 0.06, "Ru65": 0.9, "O68": -0.87}, "moments_muB": {"cell": 0.7, "Ru57": -0.02, "Ru60": -0.01, "Ru65": 0.84, "O68": 0.03}, "work_function_eV": 5.11, "dipole_e_Å": 0.03, "other_bonds_since_the_reactants": "Ru55–O68 formed, and Ru52–O68, Ru53–O68 and Ru56–O68 parted"}, {"state": "the path's end", "is": "a minimum", "energy_eV": 1.33, "lengths_Å": {"Ru65–O68": 1.91, "Ru60–O68": 2.91, "Ru57–O68": 4.46}, "bonded_neighbours_Å": {"Ru57": "9 Ru at 2.57 to 2.71", "Ru60": "9 Ru at 2.53 to 2.79", "Ru65": "O68 1.91, O66 2.03, O67 2.04, Ru55 2.44, Ru50 2.49, Ru54 2.49", "O68": "Ru65 1.91, Ru55 1.92"}, "bader_charges_e": {"Ru57": -0.04, "Ru60": 0.02, "Ru65": 0.91, "O68": -0.82}, "work_function_eV": 5.13, "dipole_e_Å": 0.02, "other_bonds_since_the_reactants": "Ru55–O68 formed, and Ru52–O68, Ru53–O68 and Ru56–O68 parted"}, {"state": "the surface after the step", "is": "a minimum", "bonded_neighbours_Å": {"Ru57": "9 Ru at 2.57 to 2.70", "Ru60": "9 Ru at 2.57 to 2.70"}, "bader_charges_e": {"Ru57": -0.06, "Ru60": -0.06}, "work_function_eV": 5.15, "dipole_e_Å": 0.02}, {"state": "the leaving gas", "is": "a molecule of RuO₃", "lengths_Å": {"Ru65–O68": 1.68}, "bonded_neighbours_Å": {"Ru65": "O66 1.68, O67 1.68, O68 1.68", "O68": "Ru65 1.68"}, "bader_charges_e": {"Ru65": 1.88, "O68": -0.63}, "homo_lumo_gap_eV": {"r²SCAN+rVV10": 1.57}}]}, "structures": {"about": "Positions in Å of the reacting groups and the atoms that hold them, with the vacuum along +z. The minima and saddles are r²SCAN+rVV10's. The slab is periodic in its plane, so two bonded atoms may be printed a cell apart.", "the path's start": "Ru50 -0.09 3.06 12.42; Ru51 -1.37 5.39 12.40; Ru54 2.78 3.05 12.42; Ru55 1.34 5.67 12.30; Ru56 0.02 7.81 12.35; Ru57 1.34 10.16 12.29; Ru59 4.06 5.39 12.40; Ru60 2.67 7.81 12.35; Ru65 1.34 4.11 14.13; O66 3.32 4.22 13.99; O67 -0.63 4.21 13.99; O68 1.35 7.13 13.73", "the path's end": "Ru50 -0.06 3.07 12.43; Ru51 -1.35 5.41 12.38; Ru54 2.76 3.06 12.43; Ru55 1.34 5.68 12.27; Ru56 -0.05 7.83 12.30; Ru57 1.35 10.13 12.29; Ru59 4.04 5.41 12.38; Ru60 2.74 7.83 12.30; Ru65 1.34 4.16 14.17; O66 3.37 4.21 13.96; O67 -0.68 4.21 13.95; O68 1.35 6.07 14.15"}, "notes_on_the_results": {"doubts": ["The path's start lies 0.74 eV above the surface before the step. No path up to it was converged, so a higher saddle may lie there."]}, "run_times": ["search for an adatom's site with the learned potential PET-MAD and D3(BJ), 2 runs (68 atoms): 496 to 565 s each on 16 vCPUs (AMD EPYC, Intel Xeon).", "r²SCAN+rVV10 relaxation, with the learned potential PET-MAD choosing the steps, 10 runs (64 to 68 atoms): 123 to 2,355 s each on 16 vCPUs (AMD EPYC, AMD EPYC 9755, Intel Xeon).", "r²SCAN+rVV10 single point, with a search for lower electronic states, 12 runs (64 to 68 atoms): 454 to 1,860 s each on 16 vCPUs (AMD EPYC, AMD EPYC 9755, Intel Xeon).", "r²SCAN+rVV10 relaxations of a molecule in the DFT code, from several shapes and spins (4 atoms): 641 s on 8 vCPUs (AMD EPYC).", "search for the step's paths with the learned potential PET-MAD and D3(BJ) (68 atoms): 552 s on 16 vCPUs (AMD EPYC).", "starts for a second search with the learned potential PET-MAD and D3(BJ) (68 atoms): 243 s on 8 vCPUs (AMD EPYC).", "searches for saddles and their ends with a learned potential, and not DFT, 6 runs (68 atoms): 27 to 110 s each on one shared H100.", "single points on a second search's paths with the learned potential PET-MAD and D3(BJ) (68 atoms): 99 s on 4 vCPUs (AMD EPYC).", "r²SCAN+rVV10 search for saddles and their ends in the DFT code, with the learned potential PET-MAD choosing the steps (68 atoms): 5,784 s on 16 vCPUs (AMD EPYC).", "r²SCAN+rVV10 relaxation of a molecule in the DFT code, with the learned potential PET-MAD choosing the steps, 2 runs (4 atoms): 19 to 32 s each on 8 vCPUs (AMD EPYC).", "r²SCAN+rVV10 single point of a molecule in the DFT code, with a search for lower electronic states, 2 runs (4 atoms): 32 to 66 s each on 8 vCPUs (AMD EPYC).", "rev-vdW-DF2 single point of a molecule in the DFT code, with a search for lower electronic states (4 atoms): 18 s on 8 vCPUs (AMD EPYC).", "RPBE single point of a molecule in the DFT code, with a search for lower electronic states (4 atoms): 9 s on 8 vCPUs (AMD EPYC).", "rev-vdW-DF2 single point, with a search for lower electronic states, 2 runs (68 atoms): 292 to 477 s each on 16 vCPUs (AMD EPYC 9755, Intel Xeon 6975P-C).", "RPBE single point, with a search for lower electronic states, 2 runs (68 atoms): 422 to 454 s each on 16 vCPUs (AMD EPYC 9755).", "rev-vdW-DF2 single points on 3 structures in the DFT code, with a search for lower electronic states (68 atoms): 740 s on 16 vCPUs (AMD EPYC).", "RPBE single points on 3 structures in the DFT code, with a search for lower electronic states (68 atoms): 1,320 s on 16 vCPUs (Intel Xeon).", "r²SCAN+rVV10 force constants by finite differences in the DFT code, 4 runs (64 to 68 atoms): 632 to 6,615 s each on 16 vCPUs (AMD EPYC, Intel Xeon, Intel Xeon Platinum 8375C).", "r²SCAN+rVV10 force constants by finite differences in the DFT code (4 atoms): 49 s on 8 vCPUs (AMD EPYC).", "search for paths from an adatom's other sides with the learned potential PET-MAD and D3(BJ) (68 atoms): 943 s on 16 vCPUs (Intel Xeon).", "relaxations with a learned potential, and not DFT (68 atoms): 1 s on one shared H100.", "r²SCAN+rVV10 rough relaxation of a proposed saddle across its mode in the DFT code, with the learned potential PET-MAD choosing the steps, 3 runs (68 atoms): 788 to 1,205 s each on 16 vCPUs (AMD EPYC 9755).", "r²SCAN+rVV10 rough relaxation of a proposed minimum in the DFT code, with the learned potential PET-MAD choosing the steps, 2 runs (68 atoms): 957 to 973 s each on 16 vCPUs (AMD EPYC 9755)."]}